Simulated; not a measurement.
{"formula": "AgGaO2", "space_group": "R-3m", "property": "a calculation that gave no result", "of": {"calculation": "a search for hops in a learned potential", "settings": {"ion": "Ag", "by": "interstitial"}}, "method": {"name": "a search for hops in a learned potential, for the crystal as relaxed in r²SCAN", "program": "UPET 0.3.1, and the DFT code"}, "notes": ["The remaining notes are on the crystal's structure and ground state.", "r²SCAN puts Cu's and Ag's filled d levels too high, so such a compound's gap is typically 0.8 to 1.5 eV too narrow, and can close."], "structure": {"cell": {"a": 2.984, "c": 18.626}, "sites": [["Ag", "3a", 0, 0, 0], ["Ga", "3b", 0, 0, 0.5], ["O", "6c", 0, 0, 0.1128]], "relaxed_in": "r²SCAN", "starting_structure": "a calculated one from the Open Quantum Materials Database"}, "ground_state": {"method": "r²SCAN", "program": "dft", "energy_above_hull_meV_per_atom": 0, "magnetic_order": "none"}, "notes_on_the_results": {"notes": ["No barrier is given for interstitial Ag in all three directions, since the search in the learned potential failed to reach the saddle of a hop that may decide the barrier, and a second search, in PET-OMat, gave no sound path either. So DFT had no sound path to calculate. The search ran in the learned potential PET-MAD, in a supercell of 64 atoms that repeats every 9.3 Å, with the crystal's lattice held. The interstitial and its saddles were then relaxed again in a cell of 256 atoms (15.1 Å), whose energies are given. The potential has no notion of charge. The interstitial can rest in several forms. Form A is at (0.67, 0.33, 0.03), with 3 O at 2.31 Å and 3 Ga at 3.07 Å. Form B, which is as low, is at (0.33, 0.67, 0.03), with 3 O at 2.37 Å and 1 Ga at 2.72 Å. Energies are counted from the interstitial's lowest form. The interstitial's lowest hops are one from form A to form A, in which 2 atoms move together, by 1.83 and 1.83 Å, with its saddle at 0.03 eV; one from form B to form B, in which 2 atoms move together, by 1.80 and 1.80 Å, at 0.03 eV (0.24 in the smaller cell); one from form A to form B, of 1.72 Å, at 0.03 eV (0.34 in the smaller cell); one from form A to form B, of 1.15 Å along c, at 0.07 eV (0.23 in the smaller cell); one from form B to form B, of 5.15 Å along c, at 4.53 eV. Of 40 candidate hops, 28 were followed to a saddle, and 23 of those proved to be several hops in a row. As the potential relaxes them, without DFT, the hops that it followed to a saddle cross the crystal in all three directions at 4.53 eV, which is at best an upper limit. That figure doesn't count as a value. Halfway along, and roughly relaxed by the potential in the smaller cell, one hop whose saddle wasn't reached lies at 0.44 eV. The search broke down there, so that is no result. Its band had its highest image at 13.19 eV when given up, which is no result either. The search was then repeated with PET-OMat as the potential. As the potential relaxes them, without DFT, the hops that it followed to a saddle cross the crystal in all three directions at 4.83 eV, which is at best an upper limit. That figure doesn't count as a value. Halfway along, and roughly relaxed by the potential in the smaller cell, one hop whose saddle wasn't reached lies at 0.29 eV. The search broke down there, so that is no result. Its band had its highest image at 6.18 eV when given up, which is no result either. Every barrier, place, length and energy here, but the perfect crystal's, comes from structures that the learned potential relaxed and DFT didn't. Fixed settings of the search for hops, unless a run says otherwise: BFGS relaxes the defect's forms to 0.015 eV/Å or for 150 steps, whichever comes first. A band starts with 5 to 9 images between its ends, and has springs of 1 eV/Å² and the improved tangent. FIRE moves it to 0.3 eV/Å or for 25 steps, and then, with its top image climbing and looser limits for the others, to 0.04 eV/Å or for 80 steps. A band that passes a resting place is split there. A top image that hasn't settled is then moved on its own, by BFGS. A hop is given up if its ends relax to other places, if over 0.12 eV/Å is left on its top image, or if an atom jumps over 2.2 Å between images. In a larger cell BFGS relaxes each form and saddle to 0.01 eV/Å or for 110 steps, with a saddle kept from moving along its band. Any band still running 120 minutes into the search is stopped, and so is any relaxation at 180 minutes. In the supercell the potential has 0.14 eV for the saddle that limits its own easiest path, and on the same structures, with no atom moved, a second potential, PET-OMat, has 0.07 eV."]}, "run_times": {"this_calculation": ["The learned potential PET-MAD, relaxations and nudged elastic bands for an interstitial's hops (65 atoms, at least 28 paths, minima and saddles relaxed again with 257 atoms): 79 min on 16 vCPUs (Intel Xeon).", "The learned potential PET-OMat, relaxations and nudged elastic bands for an interstitial's hops (65 atoms, at least 30 paths, minima and saddles relaxed again with 257 atoms): 79 min on 16 vCPUs (AMD EPYC).", "Together these used 42 vCPU-hours."]}}